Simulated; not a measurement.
{"formula": "TlFeMo2O8", "space_group": "Pnma", "property": "effective masses", "method": {"name": "r²SCAN+U without spin–orbit coupling or phonons, as the bare bands' conductivity masses, averaged over each edge's carriers at 300 K", "program": "The DFT code and BoltzTraP2 26.3.1"}, "notes": ["A carrier's mass is the harmonic mean over directions.", "The distance to the next band is the least at one k-point, among the states within 0.1 eV of the edge.", "Spin–orbit coupling on its heavy atoms can change the masses markedly.", "The moments are held in their order, which a real crystal may have lost at 300 K. Another order, even of nearly the same energy, can halve or double a heavy mass.", "Values are capped at 50 mₑ. A heavier mass is only rough, and the interpolation's noise can make it far too light.", "These masses can depend strongly on the U, and with the same U two codes differed by a quarter in one of our tests. Real carriers in such a crystal may hop as small polarons, which are left out.", "Coordinates of k are in the reciprocal axes of the conventional cell.", "The remaining notes are on the crystal's structure and ground state.", "In our tests on oxides, the gap in r²SCAN with a U missed measured ones by 0.5 eV on average, and was about as often too wide as too narrow.", "r²SCAN+U can choose the wrong magnetic order, or give one to a crystal that really has none."], "caution": "Some of these results are doubtful; see the notes after them.", "structure": {"cell": {"a": 14.893, "b": 5.7, "c": 8.906}, "sites": [["Tl", "4c", 0.1189, 0.25, 0.0706], ["Fe", "4c", 0.3788, 0.25, 0.1827], ["Mo", "4c", 0.2203, 0.25, 0.4937], ["Mo", "4c", 0.471, 0.25, 0.7949], ["O", "4c", 0.1319, 0.25, 0.3691], ["O", "4c", 0.3198, 0.25, 0.3827], ["O", "4c", 0.3755, 0.25, 0.6838], ["O", "4c", 0.442, 0.25, 0.9868], ["O", "8d", 0.0363, 0.5011, 0.7551], ["O", "8d", 0.2094, 0.5103, 0.6045]], "relaxed_in": "r²SCAN+U (U = 2.5 eV on Fe and 2.7 eV on Mo)", "starting_structure": "a calculated one from the Materials Project"}, "values": {"electron_mass_mₑ": 21, "electron_masses_by_direction_mₑ": {"along b": 7.7, "along a": "over 50", "along c": "over 50"}, "electron_density_of_states_mass_mₑ": 17, "effective_density_of_conduction_states_at_300_K_per_cm3": 1.8e+21, "conduction_bottom_at": "near k = (0, 0.3, 0)", "distance_to_the_next_conduction_band_of_its_spin_eV": 0.0, "hole_mass_mₑ": 5.0, "hole_masses_by_direction_mₑ": {"along c": 2.7, "along a": 6.9, "along b": 12}, "hole_density_of_states_mass_mₑ": 8.7, "effective_density_of_valence_states_at_300_K_per_cm3": 6.4e+20, "valence_top_at": "zone-boundary point k = (0, 0.5, 0)", "distance_to_the_next_valence_band_of_its_spin_eV": 0.0}, "ground_state": {"method": "r²SCAN+U", "program": "dft", "energy_above_hull_meV_per_atom": 0, "magnetic_order": "antiferromagnetic"}, "notes_on_the_results": {"notes": ["Electrons, whose edge lies at a point near k = (0, 0.3, 0): 7.65 mₑ along b, 170 along a and 280 along c, with a harmonic mean of 21.4. Their density-of-states mass, with all bands and valleys, is 17.5 mₑ. At the edge's own wavevector, the next band of its spin lies 0.02 eV higher. Among the states within 0.1 eV of the edge, that vertical distance falls to zero."], "on_the_method": {"known_error": "We have no test on magnets or on bands as narrow as its electrons' and holes', whose masses depend strongly on the functional and the U, and whose real carriers often hop as small polarons."}}, "run_times": {"this_property": ["r²SCAN+U single point with band energies, 10 runs (48 atoms, 60 k-points, spin-polarised): from 48 s (bands at 1 k-point) to 6.5 min (bands at 160 k-points) on 16 vCPUs (AMD EPYC), summing to 40 min.", "BoltzTraP2, band interpolation and Boltzmann transport (48 atoms, 40 bands, 400 irreducible k-points): 14 s on 4 vCPUs (AMD EPYC).", "Together these used 11 vCPU-hours."]}}